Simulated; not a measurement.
{"formula": "C7H7Cl2CuN7", "space_group": "P-1", "property": "band gap", "method": {"name": "HSE06, without phonons or spin–orbit coupling", "program": "dft", "known_error": "In our tests on 44 magnetic insulators of 3d metals, HSE06 missed the measured gap, mostly an edge of absorption, by 0.7 eV on average, and was usually too wide."}, "notes": ["The least direct gap is taken within one spin.", "HSE06's band edges were sought on its k-mesh, at points where the ground state's bands lie at or near their edges, and where its own levels pointed to a narrower gap. So a place that symmetry doesn't fix is usually taken from those bands, and is only rough.", "Excitations within a partly filled d shell can absorb light far below this gap.", "Coordinates of k are in the reciprocal axes of the conventional cell.", "The remaining notes are on the crystal's structure and ground state.", "r²SCAN+rVV10 can choose the wrong magnetic order, or give one to a crystal that really has none."], "caution": "The crystal's structure or ground state is in some doubt; see the notes after the results.", "values": {"band_gap_eV": 2.92, "gap_type": "indirect", "valence_top_at": "zone-boundary point k = (0.5, −0.5, 0.5)", "conduction_bottom_at": "zone-boundary point k = (0, 0, 0.5)", "least_direct_gap_eV": 2.97, "least_direct_gap_at": "near k = (0.15, −0.31, 0.41)", "sizes_of_the_largest_moments_within_atomic_spheres_μB": {"Cu": 0.7}}, "structure": {"cell": {"a": 6.998, "b": 8.844, "c": 10.189, "alpha": 110.16, "beta": 92.14, "gamma": 105.86}, "sites": [["Cu", "2i", 0.1871, 0.1978, 0.2673], ["C", "2i", 0.02, 0.8213, 0.1946], ["C", "2i", 0.2377, 0.8823, 0.2536], ["C", "2i", 0.3365, 0.774, 0.2732], ["C", "2i", 0.3647, 0.9879, 0.6318], ["C", "2i", 0.3803, 0.7007, 0.6208], ["C", "2i", 0.4715, 0.887, 0.6561], ["C", "2i", 0.463, 0.1589, 0.6673], ["N", "2i", 0.0246, 0.0427, 0.8414], ["N", "2i", 0.1881, 0.0768, 0.9112], ["N", "2i", 0.3331, 0.0475, 0.2897], ["N", "2i", 0.332, 0.0897, 0.9743], ["N", "2i", 0.384, 0.526, 0.8674], ["N", "2i", 0.4326, 0.5847, 0.7868], ["N", "2i", 0.491, 0.3547, 0.298], ["H", "2i", 0.014, 0.2942, 0.8994], ["H", "2i", 0.0697, 0.2051, 0.7253], ["H", "2i", 0.2078, 0.9313, 0.5854], ["H", "2i", 0.2257, 0.6697, 0.6417], ["H", "2i", 0.2555, 0.6408, 0.2433], ["H", "2i", 0.3794, 0.6302, 0.5087], ["H", "2i", 0.3816, 0.2382, 0.6461], ["Cl", "2i", 0.0372, 0.3346, 0.1754], ["Cl", "2i", 0.1225, 0.2879, 0.501]], "relaxed_in": "r²SCAN+rVV10", "starting_structure": "a measured one from the Crystallography Open Database"}, "ground_state": {"method": "r²SCAN+rVV10", "program": "dft", "energy_above_hull_meV_per_atom": 389, "band_gap_eV": 1.0, "magnetic_order": "ferromagnetic", "kind_of_order_is_decided_in_this_method": false}, "notes_on_the_results": {"notes": ["Both edges belong to the minority spin.", "The remaining notes are on the crystal's structure and ground state.", "Its volume ends 5% smaller than in the measured structure from which it began. The calculation leaves out thermal and zero-point expansion.", "The magnetic order is undecided, since the lowest states are too close to rank with confidence."]}, "run_times": {"this_property": ["HSE06 single point with band energies (48 atoms, 18 k-points, bands at 7 k-points, spin-polarised): 1.7 min on 32 vCPUs (Intel Xeon)."]}}